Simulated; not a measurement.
{"formula": "Li3PrAs2", "space_group": "P-3m1", "property": "band gap", "method": {"name": "HSE06, without phonons or spin–orbit coupling", "program": "our DFT code", "known_error": "In our tests on six semiconductors with 4f electrons in the core, HSE06's gap was narrower than the measured one, mostly an edge of absorption, by 0.35 eV on average and by up to 0.6."}, "notes": ["Real 4f levels can lie within the gap, and absorb light below it.", "The remaining notes are on the crystal's structure and ground state.", "Pr is calculated as trivalent, with its 4f electrons held in the core, so their moment and levels are left out. Its PAW file is pslibrary's, regenerated with an added f projector that was set by agreement with VASP."], "structure": {"cell": {"a": 4.313, "c": 6.991}, "sites": [["Li", "1a", 0, 0, 0], ["Li", "2d", "1/3", "2/3", 0.1418], ["Pr", "1b", 0, 0, 0.5], ["As", "2d", "1/3", "2/3", 0.7598]], "relaxed_in": "r²SCAN", "starting_structure": "a calculated one, made by putting other elements into a structure from the Materials Project or the Crystallography Open Database and relaxing it with the learned potential PET-OMat"}, "values": {"band_gap_eV": 0.49, "gap_type": "indirect", "valence_top_at": "Γ", "conduction_bottom_at": "L", "least_direct_gap_eV": 1.29, "least_direct_gap_at": "L"}, "ground_state": {"method": "r²SCAN", "program": "our DFT code", "energy_above_hull_meV_per_atom": 0, "band_gap_eV": 0.34, "magnetic_order_without_4f_moments": "none"}, "run_times": {"this_property": ["Our DFT code, HSE06 single point with band energies (6 atoms, 196 k-points, bands at 3 k-points): 68 s on 16 vCPUs (Intel Xeon)."]}}